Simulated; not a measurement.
{"formula": "TiTaC2", "space_group": "R-3m", "property": "plasma frequency and Fermi velocity", "method": {"name": "r²SCAN", "program": "The DFT code and BoltzTraP2 26.3.1", "known_error": "In our tests on 28 metals, its plasma frequencies missed the measured ones by 13% in the median and were mostly too high, most of all in the magnets Fe and FeSn, at 1.7 and 2.6 times the measured."}, "notes": ["BoltzTraP2 interpolated the bands from 512 irreducible k-points. The sums over the Fermi surface are at 300 K, without spin–orbit coupling. The plasma frequency is Drude's, unscreened. All electrons are taken to have one mean free path λ, which isn't calculated. Correlations that make electrons heavier are left out."], "caution": "The crystal's structure or ground state is in some doubt; see the notes after the results.", "structure": {"cell": {"a": 3.114, "c": 15.209}, "sites": [["Ti", "3a", 0, 0, 0], ["Ta", "3b", 0, 0, 0.5], ["C", "6c", 0, 0, 0.251]], "relaxed_in": "r²SCAN", "starting_structure": "a calculated one from the Materials Project"}, "values": {"plasma_frequency_eV": 6.28, "rms_fermi_velocity_1e5_m_per_s": 7.53, "resistivity_times_mean_free_path_1e-16_ohm_m2": 9.71, "lowest_plasma_frequency_eV": 6.19, "highest_plasma_frequency_eV": 6.46, "resistivity_times_mean_free_path_along_best_axis_1e-16_ohm_m2": 9.26, "resistivity_times_mean_free_path_along_worst_axis_1e-16_ohm_m2": 9.96}, "ground_state": {"method": "r²SCAN", "program": "dft", "energy_above_hull_meV_per_atom": 10, "magnetic_order": "none"}, "notes_on_the_results": {"notes": ["The plasma frequency is 6.19 eV in the ab plane and 6.46 along c, with a root mean square of 6.28.", "The resistivity times λ is 9.96 × 10⁻¹⁶ Ω m² in the ab plane and 9.26 along c, with a harmonic mean of 9.71.", "The remaining notes are on the crystal's structure and ground state.", "The crystal lies 10 meV per atom above another structure of this formula, one from our own calculations in space group I4_1/amd."]}, "run_times": {"this_property": ["r²SCAN single point with band energies, 3 runs (4 atoms, 1,323 k-points): from 7 s (bands at 320 k-points) to 11 s (bands at 512 k-points) on 4 vCPUs (AMD EPYC), summing to 26 s.", "BoltzTraP2, band interpolation and Boltzmann transport, 2 runs (4 atoms, 6 bands): 8 s (169 irreducible k-points) and 9 s (512 irreducible k-points) on 4 vCPUs (AMD EPYC).", "Together these used 2.9 vCPU-minutes."]}}